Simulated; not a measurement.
{"material": "amorphous Ge₄₀Si₂₃S₃₇", "family": "infrared chalcogenide glasses", "design": {"base": "Ge", "second": "S", "second_percent": 37, "third": "Si", "third_percent": 23, "fourth": null, "fourth_percent": 0}, "nominal_atomic_percent": {"Ge": 40.0, "S": 37.0, "Si": 23.0}, "method": "A learned potential (a NEP) cooled 6 melts of about 100 atoms (starting temperature 1200 K) at 0.7 K/ps, under 0.3 GPa, and another, PET-MAD, annealed them. r²SCAN+rVV10 then relaxed each glass's atoms and volume at 0 K. The melts were cooled under a load, which was chosen to bring six trial glasses near their measured densities. So fast a quench leaves more disorder than a real glass has, and the composition may really crystallise or unmix. VASP then calculated the cells in r²SCAN+rVV10 at one k-point, without spin. A cell counts as relaxed if no force is over 0.15 eV/Å. A learned potential proposes how the ions follow a strain or a field, and directions in which it slides are pinned. That can leave one cell's modulus a fifth too high. The moduli are Voigt's averages, an upper bound. Neighbours are counted within 0.4 Å of the sum of their covalent radii but not across four-membered rings, and their means are over the atoms. The mean bond length averages each kind of bond's median. The formation energy is from the elements' crystals and molecules, whose runs had their own cutoff and k-meshes, with no correction. The electrons' responses are plain r²SCAN's. The spectrum is of independent electrons on a finer mesh, with the empty bands raised by HSE06's shift. Tauc's line is fitted where α is 100,000 to 400,000 per cm. The index is at 1550 nm, from that spectrum alone. The index leaves out the defects' absorption, below the Tauc gap or under 0.25 eV in r²SCAN. A nearly gapless cell's index can be a fifth from the others'.", "check_against_measurements": {"summary": "Against measurements on chalcogenide films and glasses, this method's mean error, and its root-mean-square error in a change, were: density 3% low and 4% (32 cases, and 1 with no value); Young's modulus 14% low and 20% (32 cases); index 7% high and 11% (18 cases); dielectric constant κ 4% high and 24% (8 cases, and 2 with no value); Tauc gap 22% low and 29% (27 cases). Over amorphous materials of all sorts, they were 1% high and 2% for 50 bond lengths, and 1% high and 13% for 53 coordination numbers. Between like materials the Tauc gap did no better than predicting no change. There were too few cases to judge dielectric constant κ. No formation energy or thermal conductivity was compared.", "properties": {"density": {"bar": "met", "least_change_taken_as_resolved": "10%"}, "Young's modulus": {"bar": "missed, with an error in a change of 20%, against a bar of 13% and 44% for predicting no change", "least_change_taken_as_resolved": "22%"}, "refractive index": {"bar": "missed, with an error in a change of 11%, against a bar of 3.5% and 22% for predicting no change", "least_change_taken_as_resolved": "13%"}, "mean bond length": {"bar": "missed, with an error in a change of 2.7% among films, against a bar of 2% and 22% for predicting no change", "least_change_taken_as_resolved": "4%"}, "mean coordination number": {"bar": "missed, with an error in a change of 13% (15% among films), against a bar of 10% and 69% for predicting no change", "least_change_taken_as_resolved": "17%"}}, "failed": {"Tauc gap, between like materials": "an error in a change of 29%, against a bar of 9% and 24% for predicting no change"}}, "remarks": ["Tauc's line is fitted to the cells' mean r²SCAN spectrum of independent electrons, raised by that much, where α is 100,000 to 400,000 cm⁻¹."], "density_g_per_cm3": {"mean": 3.296, "standard_error": 0.021, "cells": 6}, "youngs_modulus_gpa": {"mean": 50.324, "standard_error": 0.678, "cells": 6}, "refractive_index": {"mean": 3.107, "standard_error": 0.048, "cells": 4}, "static_dielectric_constant": {"mean": 11.652, "standard_error": 0.452, "cells": 3}, "tauc_gap_ev": {"mean": 1.119, "standard_error": 0.122, "cells": 4}, "mean_coordination": {"mean": 3.24, "standard_error": 0.012, "cells": 6}, "mean_bond_length_angstrom": {"mean": 2.331, "standard_error": 0.002, "cells": 6}, "formation_energy_ev_per_atom": {"mean": -0.181, "standard_error": 0.003, "cells": 6}, "reuss_lower_bound_on_youngs_modulus_gpa": 48.093, "neighbours": {"Ge": {"Ge": {"number": 2.517, "median_distance_angstrom": 2.485}, "S": {"number": 0.654, "median_distance_angstrom": 2.318}, "Si": {"number": 0.667, "median_distance_angstrom": 2.408}}, "S": {"Ge": {"number": 0.707, "median_distance_angstrom": 2.318}, "Si": {"number": 1.41, "median_distance_angstrom": 2.146}}, "Si": {"Ge": {"number": 1.159, "median_distance_angstrom": 2.408}, "S": {"number": 2.268, "median_distance_angstrom": 2.146}, "Si": {"number": 0.58, "median_distance_angstrom": 2.352}}}, "spectrum": {"note": "Near and below the gap it includes the defect states that so fast a quench leaves.", "photon_energy_ev": [0.1, 0.6, 1.1, 1.6, 2.1, 2.6, 3.1, 3.6, 4.1], "epsilon_2": [0.0, 1.866, 1.213, 1.925, 3.91, 5.701, 7.376, 8.83, 9.986]}, "notes_on_the_results": {"remarks": ["Cell 4 gave no response to a field. Its ε∞ was very uneven or far too large, as a level in the gap can make it, and is left out.", "HSE06's highest filled and lowest empty levels at Γ, which may be a defect's, lie 1.12, 1.04, 1.14, 0.63 eV apart in the cells. It puts the six levels on each side of the gap 0.39 eV further apart, on average, than r²SCAN does.", "The cells' own indices are 3.016, 3.029, 3.175, 3.202, and those cells' mean density is 3.270 g/cm³."]}, "run_times": ["melt and quench on a learned NEP in LAMMPS, and an anneal on PET-MAD-S 1.6, 6 runs (100 atoms): 1,095 to 1,325 s each on 4 vCPUs (AMD EPYC).", "r²SCAN+rVV10 relaxation in VASP, 6 runs (100 atoms): 246 to 749 s each on 16 vCPUs (AMD EPYC, Intel Xeon).", "r²SCAN response to a field in VASP, 4 runs (100 atoms): 1,038 to 2,689 s each on 16 vCPUs (AMD EPYC, Intel Xeon).", "r²SCAN+rVV10 force constants in VASP, 4 runs (100 atoms): 375 to 799 s each on 16 vCPUs (AMD EPYC, Intel Xeon).", "r²SCAN+rVV10 elastic constants in VASP, 6 runs (100 atoms): 681 to 1,419 s each on 16 vCPUs (AMD EPYC).", "HSE06 levels in VASP, 4 runs (100 atoms): 96 to 146 s each on 16 vCPUs (AMD EPYC, Intel Xeon).", "r²SCAN optical spectrum in VASP, 4 runs (100 atoms): 305 to 348 s each on 16 vCPUs (Intel Xeon)."]}